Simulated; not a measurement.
{"formula": "C10H9N3O2S2", "space_group": "P-1", "property": "band gap", "method": {"name": "HSE06, without phonons or spin–orbit coupling, but for the values that name the coupling", "program": "dft", "known_error": ""}, "notes": ["Coordinates of k are in the reciprocal axes of the conventional cell."], "structure": {"cell": {"a": 6.07, "b": 7.927, "c": 11.885, "alpha": 82.62, "beta": 76.42, "gamma": 89.75}, "sites": [["C", "2i", 0.0108, 0.3252, 0.1551], ["C", "2i", 0.1458, 0.2608, 0.6827], ["C", "2i", 0.2363, 0.8592, 0.5624], ["C", "2i", 0.24, 0.7036, 0.9779], ["C", "2i", 0.2626, 0.9913, 0.627], ["C", "2i", 0.2842, 0.1791, 0.2321], ["C", "2i", 0.3663, 0.7164, 0.5644], ["C", "2i", 0.4222, 0.9788, 0.6931], ["C", "2i", 0.4432, 0.167, 0.3034], ["C", "2i", 0.4724, 0.2996, 0.3686], ["H", "2i", 0.0239, 0.3546, 0.6639], ["H", "2i", 0.1056, 0.2178, 0.7767], ["H", "2i", 0.1104, 0.871, 0.5107], ["H", "2i", 0.2691, 0.0712, 0.185], ["H", "2i", 0.2499, 0.43, 0.3124], ["H", "2i", 0.3169, 0.3176, 0.6554], ["H", "2i", 0.3436, 0.615, 0.5148], ["H", "2i", 0.3868, 0.4787, 0.9225], ["H", "2i", 0.4486, 0.0783, 0.7435], ["O", "2i", 0.1224, 0.1243, 0.6188], ["O", "2i", 0.3516, 0.4413, 0.3664], ["N", "2i", 0.1327, 0.5517, 0.8431], ["N", "2i", 0.161, 0.3136, 0.2233], ["N", "2i", 0.267, 0.5706, 0.9163], ["S", "2i", 0.0143, 0.8184, 0.9439], ["S", "2i", 0.3931, 0.75, 0.0699]], "relaxed_in": "r²SCAN+rVV10", "starting_structure": "a measured one from the Crystallography Open Database"}, "values": {"band_gap_eV": 2.3, "gap_type": "indirect, but nearly direct", "valence_top_at": "zone-boundary point k = (0, 0, 0.5)", "conduction_bottom_at": "zone-boundary point k = (0, 0.5, 0)", "least_direct_gap_eV": 2.31, "least_direct_gap_at": "zone-boundary point k = (0, 0, 0.5)", "band_gap_with_spin_orbit_eV": 2.3}, "ground_state": {"method": "r²SCAN+rVV10", "program": "dft", "energy_above_hull_meV_per_atom": 275, "band_gap_eV": 1.63, "magnetic_order": "none"}, "notes_on_the_results": {"notes": ["Spin–orbit coupling doesn't change the gap in r²SCAN on this structure, and so is taken not to change HSE06's.", "The remaining notes are on the crystal's structure and ground state.", "Its volume ends 6% smaller than in the measured structure from which it began. The calculation leaves out thermal and zero-point expansion."]}, "run_times": {"this_property": ["HSE06 single point with band energies (52 atoms, 20 k-points, bands at 8 k-points): 24 s on 32 vCPUs (AMD EPYC).", "r²SCAN single point, 2 runs (52 atoms): 8 s (20 k-points) and 17 s (72 k-points) on 16 vCPUs (AMD EPYC).", "r²SCAN single point with band energies, 3 runs (52 atoms, 20 k-points): from 14 s (bands at 50 k-points) to 30 s (bands at 104 k-points) on 16 vCPUs (AMD EPYC), summing to 60 s.", "r²SCAN+SOC single point with band energies (52 atoms, 20 k-points, with a search for the band edges over many further k-points): 24 s on 16 vCPUs (AMD EPYC).", "Together these used 42 vCPU-minutes.", "Of these, the runs added for a study of the band edges with spin–orbit coupling (methods run: r²SCAN, r²SCAN+SOC) used 29 vCPU-minutes.", "A calculation may also rest on runs that weren't added for it."]}}